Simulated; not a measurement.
{"material": "amorphous SiO₂/largely crystalline HfO₂ with an oxide layer of 75% Ba and 25% Nb", "family": "dipole layers between amorphous silica and largely crystalline hafnia", "design": {"dopant": "Nb", "codopant": "Ba", "share": 75}, "added_cations_1e14_per_cm2": {"Ba": 5.44, "Nb": 1.81}, "method": "Learned potentials made this structure. NEP89 quenched the two films, and PET-MAD relaxed them, and then, with every mass set to 25 u, melted the middle of the stack at 5000 K, held it at 3200 K for 4.5 ps, cooled it to 1400 K in 9 ps and then to 100 K, and relaxed it. r²SCAN at 500 eV (PAW, Γ point, dipole correction) then relaxed it for up to 12 steps, towards 0.12 eV/Å. Atoms tagged 0 stayed where the potentials put them, and those tagged 2 moved as one body. The undoped stacks' and crystalline oxides' values were calculated beforehand in the DFT code, with the same PAW files. A threshold shift is the vacuum step of a blank, which is the same stack with a layer of HfO₂, less this stack's.", "check_against_measurements": "This method missed its check: for six elements, differences between mean shifts were 0.32 V off, where 0.25 was allowed and predicting no change gives 0.44. That supports a large change's direction, and not its size. The other quantities are unchecked. No measured shift was compared for Ba. No measured shift was compared for Nb.", "limits": "There is no silicon channel, gate metal or fixed charge, and the layer was put at the interface by hand. The potentials have no explicit long-range electrostatics. PET-MAD's energies favour large dipoles more than r²SCAN's do, so it probably exaggerates differences between layers. The slab's free faces can set its gap. The melt's height is fixed by an assumed volume for each oxide, which the added thickness mostly repeats.", "note": "This is one small glass. Its step scatters from glass to glass by 0.6 to 1.2 V, depending on the layer, so only the mean of many is a prediction. A state's shares are as the DFT code divides it among the atoms, and another division would give other shares.", "zero_of_the_shifts": "The blank only adds HfO₂ to HfO₂, which should shift nothing, yet its vacuum step lies 0.26 ± 0.05 V from that of the stack with no layer, for an unknown cause. So the zero of these shifts is unsure by about that much, and those from the blank were mostly more negative than the measured ones.", "threshold_shift_of_all_cells_V": {"mean": -1.18, "standard_error": 0.075, "cells": 127, "mean_from_the_stack_with_no_layer": -0.92}, "r2SCAN": {"vacuum_step_hafnia_less_silica_eV": -0.528, "slab_gap_eV": 3.803, "highest_filled_state_shares": {"O": 0.93, "Si": 0.03, "Hf": 0.0, "Nb": 0.01, "Ba": 0.03}, "lowest_empty_state_shares": {"O": 0.34, "Si": 0.01, "Hf": 0.03, "Nb": 0.61, "Ba": 0.01}, "threshold_shift_V": -1.378, "largest_force_left_eV_per_angstrom": 0.651, "dopants": {"Ba": {"effective_coordination_number": 5.31, "oxygen_bond_angstrom": 2.696, "share_of_its_oxygens_on_Si": 0.45, "share_of_its_oxygens_on_Hf": 0.58}, "Nb": {"effective_coordination_number": 4.46, "oxygen_bond_angstrom": 1.912, "share_of_its_oxygens_on_Si": 0.4, "share_of_its_oxygens_on_Hf": 0.4}}, "Si_O_Si_bridges": 40, "oxygens_on_one_Si": 16, "O_O_bonds": 0}, "structure_from_the_learned_potentials": {"cell_angstrom": [10.5, 10.5, 30.0], "elements": "O O O O O Si O Si O O O O Si O Si O Si O Si O O O O Si O Si Si Si O Si O O O Si O Si Si O Si Si O O Si O O Si O Si O O O O O O O Si Si O O O O Si O O O O O O Si O O Si O Hf O O O O Hf Hf O O Hf O O Hf O O Hf O Hf O O O O O Hf O Hf O O O O O O O Hf O O O Hf Hf Hf O O Hf O Hf Hf O O O Hf Hf Hf O O O O O O Hf Hf Hf O O Hf O O O O O O Hf Nb O O Ba O O Ba O Ba O Ba Nb O O O Ba O O Ba", "tags": "0001011101010110011000000001011011100000001011011100110001011111101111011222212112112211212122221211222212212112211212122211112221121112111112121111111111111111111", "positions_angstrom": [[1.98, 3.914, 8.083], [7.871, 2.614, 8.201], [5.545, 5.747, 6.705], [3.721, 5.086, 13.32], [4.013, 0.08, 6.125], [2.322, 1.015, 12.521], [2.926, 4.491, 10.507], [1.781, 7.524, 17.696], [9.98, 6.447, 5.323], [9.022, 1.964, 12.97], [4.756, 4.007, 8.472], [6.596, 1.231, 12.002], [0.583, 4.335, 8.812], [6.568, 8.899, 10.662], [3.423, 7.983, 11.017], [0.914, 9.46, 9.062], [7.845, 2.907, 6.586], [1.945, 2.552, 13.088], [2.122, 10.443, 9.699], [8.814, 4.104, 6.065], [8.344, 1.584, 5.75], [6.611, 7.559, 8.382], [1.002, 4.284, 5.669], [5.262, 9.753, 6.741], [1.362, 9.98, 6.549], [8.335, 0.04, 6.273], [10.143, 5.045, 6.164], [8.22, 1.095, 11.868], [5.351, 8.254, 6.117], [5.176, 4.913, 12.644], [8.526, 10.029, 12.021], [2.798, 0.661, 8.376], [8.316, 7.521, 12.199], [7.409, 8.842, 12.148], [3.999, 1.063, 12.629], [9.176, 7.733, 5.962], [5.084, 4.227, 6.903], [10.095, 8.07, 7.258], [2.203, 3.553, 6.495], [0.196, 9.522, 7.614], [6.27, 3.27, 6.335], [4.989, 9.603, 8.328], [5.212, 2.014, 12.073], [9.394, 0.018, 7.528], [8.674, 1.456, 10.376], [4.426, 4.026, 10.059], [2.123, 1.965, 6.19], [1.829, 5.545, 11.092], [8.51, 2.84, 15.936], [5.319, 5.009, 11.017], [6.756, 10.362, 6.612], [8.835, 9.25, 5.344], [4.524, 7.476, 9.904], [3.819, 7.929, 12.523], [10.26, 2.956, 8.985], [2.582, 0.539, 6.777], [6.294, 7.138, 6.835], [3.15, 9.481, 10.452], [7.734, 7.048, 6.154], [2.097, 7.085, 10.712], [8.238, 4.101, 10.356], [7.246, 5.864, 14.378], [6.565, 9.109, 13.513], [1.331, 5.414, 12.602], [1.773, 0.966, 10.945], [10.331, 5.324, 7.766], [4.7, 2.526, 10.613], [0.538, 5.192, 10.16], [8.722, 2.84, 9.557], [5.496, 3.327, 13.039], [3.7, 4.014, 6.087], [5.649, 8.494, 9.378], [5.272, 2.108, 20.976], [1.855, 7.3, 23.149], [5.352, 0.617, 24.677], [0.104, 0.931, 22.85], [5.351, 3.424, 24.615], [9.056, 7.369, 20.97], [8.855, 2.05, 23.144], [3.635, 3.298, 20.4], [1.164, 10.254, 20.111], [1.852, 0.618, 24.672], [4.239, 6.366, 19.582], [3.373, 2.767, 18.477], [5.356, 8.677, 24.623], [5.356, 7.301, 23.154], [6.44, 5.166, 15.62], [8.476, 5.28, 17.542], [3.605, 9.966, 24.248], [7.346, 2.582, 18.665], [0.106, 9.968, 24.247], [0.147, 4.51, 18.813], [3.604, 0.932, 22.857], [8.855, 5.865, 24.674], [5.35, 5.864, 24.677], [7.108, 8.709, 22.672], [6.856, 6.652, 17.037], [0.104, 6.184, 22.855], [6.965, 3.443, 20.554], [6.116, 8.412, 16.372], [1.853, 5.864, 24.67], [3.604, 6.184, 22.854], [1.851, 3.424, 24.61], [7.104, 6.185, 22.862], [7.705, 7.42, 18.786], [3.598, 3.454, 22.66], [0.102, 4.713, 24.239], [1.899, 6.02, 17.102], [0.104, 8.704, 22.669], [6.373, 10.02, 19.685], [9.317, 6.05, 19.211], [3.6, 4.714, 24.241], [5.353, 2.05, 23.148], [8.287, 4.827, 20.306], [3.085, 7.821, 18.666], [7.106, 9.967, 24.253], [0.585, 2.908, 16.886], [1.853, 2.049, 23.141], [9.299, 3.344, 17.72], [1.858, 8.675, 24.618], [8.853, 3.426, 24.613], [0.099, 3.455, 22.656], [0.301, 8.534, 20.552], [7.262, 8.445, 20.477], [0.087, 1.367, 20.522], [2.778, 4.989, 19.63], [7.102, 3.458, 22.662], [7.104, 0.935, 22.863], [8.856, 8.676, 24.626], [8.356, 4.922, 13.674], [8.999, 9.889, 20.246], [7.102, 4.715, 24.246], [1.963, 4.117, 17.7], [7.912, 0.593, 18.965], [8.69, 2.03, 21.025], [8.859, 0.618, 24.674], [9.319, 3.387, 14.267], [5.424, 7.54, 20.856], [2.927, 3.803, 15.722], [9.848, 1.55, 18.694], [1.863, 7.55, 21.104], [3.613, 8.708, 22.667], [5.246, 6.006, 17.978], [8.856, 7.304, 23.154], [7.258, 9.662, 15.406], [0.457, 4.432, 14.692], [5.281, 4.613, 20.356], [8.537, 6.423, 9.986], [1.873, 2.214, 20.968], [6.126, 6.064, 13.223], [3.973, 9.164, 14.549], [0.366, 7.532, 18.71], [0.279, 0.258, 16.289], [8.074, 10.337, 17.218], [5.51, 2.917, 16.38], [2.191, 4.144, 14.029], [6.163, 0.62, 15.334], [1.792, 10.446, 13.565], [1.622, 8.6, 16.513], [10.283, 7.622, 13.861], [7.977, 7.083, 15.157], [9.032, 9.707, 14.843], [3.778, 9.959, 20.386]]}, "structure_after_r2SCAN": {"cell_angstrom": [10.5, 10.5, 30.0], "elements": "O O O O O Si O Si O O O O Si O Si O Si O Si O O O O Si O Si Si Si O Si O O O Si O Si Si O Si Si O O Si O O Si O Si O O O O O O O Si Si O O O O Si O O O O O O Si O O Si O Hf O O O O Hf Hf O O Hf O O Hf O O Hf O Hf O O O O O Hf O Hf O O O O O O O Hf O O O Hf Hf Hf O O Hf O Hf Hf O O O Hf Hf Hf O O O O O O Hf Hf Hf O O Hf O O O O O O Hf Nb O O Ba O O Ba O Ba O Ba Nb O O O Ba O O Ba", "tags": "0001011101010110011000000001011011100000001011011100110001011111101111011222212112112211212122221211222212212112211212122211112221121112111112121111111111111111111", "positions_angstrom": [[1.98, 3.914, 8.083], [7.871, 2.614, 8.201], [5.545, 5.747, 6.705], [4.139, 5.229, 13.394], [4.013, 0.08, 6.125], [2.424, 0.998, 12.527], [2.996, 4.227, 10.534], [2.409, 7.128, 17.376], [9.98, 6.447, 5.323], [9.321, 1.885, 12.661], [4.756, 4.007, 8.472], [6.777, 1.112, 11.971], [0.583, 4.335, 8.812], [6.766, 8.987, 10.558], [3.439, 7.912, 10.968], [0.914, 9.46, 9.062], [7.845, 2.907, 6.586], [1.933, 2.528, 13.091], [2.136, 10.413, 9.686], [8.814, 4.104, 6.065], [8.344, 1.584, 5.75], [6.611, 7.559, 8.382], [1.002, 4.284, 5.669], [5.262, 9.753, 6.741], [1.362, 9.98, 6.549], [8.335, 0.04, 6.273], [10.143, 5.045, 6.164], [8.403, 0.973, 11.719], [5.351, 8.254, 6.117], [5.467, 4.821, 12.592], [8.767, 9.938, 11.983], [2.798, 0.661, 8.376], [8.653, 7.449, 11.825], [7.692, 8.723, 11.969], [4.105, 1.057, 12.569], [9.176, 7.733, 5.962], [5.084, 4.227, 6.903], [10.095, 8.07, 7.258], [2.203, 3.553, 6.495], [0.196, 9.522, 7.614], [6.27, 3.27, 6.335], [4.989, 9.603, 8.328], [5.386, 1.897, 11.988], [9.394, 0.018, 7.528], [8.754, 1.139, 10.147], [4.501, 3.877, 10.05], [2.123, 1.965, 6.19], [1.966, 5.393, 11.018], [9.219, 2.505, 15.512], [5.393, 4.907, 10.951], [6.756, 10.362, 6.612], [8.835, 9.25, 5.344], [4.743, 7.506, 10.076], [3.5, 7.916, 12.522], [10.26, 2.956, 8.985], [2.582, 0.539, 6.777], [6.294, 7.138, 6.835], [3.15, 9.379, 10.346], [7.734, 7.048, 6.154], [2.301, 6.867, 10.462], [8.184, 3.649, 10.618], [7.871, 5.549, 14.048], [6.842, 8.788, 13.346], [1.651, 5.331, 12.564], [1.85, 0.911, 10.962], [10.331, 5.324, 7.766], [4.904, 2.379, 10.506], [0.586, 5.091, 10.21], [8.76, 2.635, 9.551], [5.61, 3.211, 12.947], [3.7, 4.014, 6.087], [5.745, 8.552, 9.386], [5.886, 1.683, 20.6], [2.451, 6.851, 22.774], [5.949, 0.168, 24.302], [0.701, 0.481, 22.475], [5.948, 2.975, 24.239], [9.647, 6.953, 20.596], [9.452, 1.601, 22.769], [4.235, 2.862, 20.06], [1.751, 9.821, 19.703], [2.449, 0.168, 24.297], [4.836, 5.928, 19.227], [3.959, 2.338, 18.143], [5.952, 8.228, 24.248], [5.952, 6.852, 22.778], [7.034, 4.805, 15.232], [9.015, 4.868, 17.194], [4.202, 9.516, 23.873], [7.941, 2.228, 18.31], [0.702, 9.518, 23.871], [0.724, 4.132, 18.421], [4.2, 0.482, 22.481], [9.451, 5.415, 24.299], [5.946, 5.414, 24.301], [7.705, 8.26, 22.296], [7.411, 6.269, 16.691], [0.7, 5.734, 22.479], [7.566, 3.069, 20.199], [6.601, 8.047, 16.175], [2.449, 5.414, 24.295], [4.2, 5.735, 22.479], [2.447, 2.975, 24.234], [7.7, 5.736, 22.486], [8.297, 7.041, 18.406], [4.194, 3.004, 22.284], [0.698, 4.264, 23.864], [2.604, 5.624, 16.817], [0.7, 8.255, 22.293], [6.954, 9.622, 19.398], [9.889, 5.657, 18.831], [4.197, 4.265, 23.865], [5.949, 1.6, 22.772], [8.897, 4.434, 19.964], [3.711, 7.431, 18.348], [7.702, 9.518, 23.877], [1.214, 2.459, 16.554], [2.449, 1.6, 22.766], [9.897, 2.954, 17.341], [2.454, 8.226, 24.243], [9.449, 2.976, 24.238], [0.696, 3.006, 22.281], [0.897, 8.105, 20.184], [7.852, 8.03, 20.116], [0.676, 0.917, 20.155], [3.365, 4.553, 19.325], [7.699, 3.009, 22.286], [7.701, 0.486, 22.488], [9.452, 8.227, 24.251], [9.056, 4.696, 13.369], [9.604, 9.493, 19.916], [7.699, 4.265, 23.87], [2.552, 3.7, 17.406], [8.465, 0.245, 18.728], [9.251, 1.595, 20.647], [9.455, 0.169, 24.298], [10.07, 3.147, 13.907], [6.032, 7.096, 20.48], [3.53, 3.443, 15.482], [10.415, 1.169, 18.354], [2.451, 7.119, 20.733], [4.209, 8.258, 22.292], [5.822, 5.536, 17.612], [9.452, 6.854, 22.779], [7.685, 9.344, 15.216], [1.029, 4.448, 14.791], [5.872, 4.202, 20.01], [8.098, 5.948, 10.051], [2.474, 1.762, 20.599], [6.721, 5.757, 12.889], [4.324, 8.976, 14.523], [0.974, 7.118, 18.339], [0.717, -0.169, 16.079], [8.556, 9.989, 16.972], [6.102, 2.612, 16.121], [2.62, 4.117, 14.009], [6.538, 0.267, 15.161], [1.956, 10.418, 13.584], [2.258, 8.232, 16.215], [10.803, 7.732, 13.28], [8.498, 6.802, 14.849], [9.415, 9.45, 14.564], [4.363, 9.532, 20.001]]}, "run_times": ["melt and quench of 2 cells with the learned potential PET-MAD, 64 runs (163 atoms): 2,901 to 10,385 s each on 4 vCPUs (AMD EPYC, Intel Xeon).", "r²SCAN relaxation, 127 runs (163 atoms): 127 to 1,508 s each on 16 vCPUs (AMD EPYC, Intel Xeon).", "HSE06 single point, 4 runs (163 atoms): 476 to 915 s each on 16 vCPUs (AMD EPYC, Intel Xeon)."]}